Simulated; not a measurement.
{"formula": "Pd2HfGa", "space_group": "Fm-3m", "property": "relaxed structure and ground state", "method": {"name": "r²SCAN+D4", "program": "dft", "in_general": "The crystal is relaxed with density functional theory in a plane-wave PAW code, using r²SCAN+D4, with spin. That is r²SCAN, a meta-GGA functional, with the D4 correction for dispersion forces. DFT starts from a learned potential's guess (PET-MAD or PET-OMat) where that lies near the starting structure, and from the starting structure too where the guess goes far. A few collinear magnetic orders are tried wherever a moment survives, and the relaxation keeps the starting symmetry unless such an order lowers it. All this is at 0 K, for perfectly ordered crystals, without zero-point energy, spin–orbit coupling or a Hubbard U. D4 adds an attraction between pairs of atoms, whose strength goes by their elements, their numbers of neighbours and their estimated charges, and a term for triples. For many elements the pairs' strength can change abruptly with the number of neighbours, which put steps of up to 40 meV per atom in the energies of their measured crystals as we scaled the cells. Such steps turned up with Be, Na, Mg, K, Ca, Cr, Mn, Fe, Co, Ni, Rb, Sr, Tc, Ru, Pd, In, Sn, Cs, Ba, Eu, Re, Os, Tl and Pb, though seldom with some of them. Smaller ones, of up to about 7 meV per atom, also turned up with some of the other elements, most often Mo and W."}, "notes": ["The dispersion term of r²SCAN+D4 can change abruptly with an atom's number of neighbours. As we scaled measured crystals' cells, this put steps of up to 23 meV per atom in the energies of some with Pd. We didn't check this crystal or its elements' references for such a step. One could make its cell and energy wrong."], "values": {"volume_Å3_per_atom": 16.08, "density_g_per_cm3": 11.9, "formation_energy_eV_per_atom": -0.743, "band_gap_eV": 0.0, "magnetic_order": "none"}, "structure": {"cell": {"a": 6.36}, "sites": [["Pd", "8c", 0.25, 0.25, 0.25], ["Hf", "4a", 0, 0, 0], ["Ga", "4b", 0.5, 0.5, 0.5]], "relaxed_in": "r²SCAN+D4", "starting_structure": "a calculated one from the Alexandria database", "before_relaxation": {"space_group": "Fm-3m", "cell": {"a": 6.421}, "sites": [["Pd", "8c", 0.25, 0.25, 0.25], ["Hf", "4a", 0, 0, 0], ["Ga", "4b", 0.5, 0.5, 0.5]]}}, "notes_on_the_results": {"notes": ["Relaxed Pd₂HfGa: space group Fm-3m, 4 atoms in the primitive cell, 16.08 Å³ per atom, 11.90 g/cm³", "Neighbours: Pd has 4 Ga at 2.75 Å, 4 Hf at 2.75 Å and 6 Pd at 3.18 Å. Hf has 8 Pd at 2.75 Å and 6 Ga at 3.18 Å. Ga has 8 Pd at 2.75 Å and 6 Hf at 3.18 Å.", "Formation energy: −0.743 eV per atom, from fcc Pd (space group Fm-3m, ferromagnetic in r²SCAN+D4, unlike the real metal; the moments lower it by about 10 meV per atom), hcp Hf (space group P6_3/mmc) and α-Ga (space group Cmce).", "Magnetism: no moments. No lower state came from starting with parallel spins.", "Band gap (r²SCAN+D4): none, so it is a metal. The density of states at the Fermi level, averaged over about 0.1 eV, is 0.53 per eV per atom."]}, "run_times": {"this_calculation": ["The learned potential PET-MAD, first guess at the structure, which DFT may not use (4 atoms): 13 s on 4 vCPUs (Intel Xeon).", "r²SCAN+D4 single point, 4 runs (4 atoms): from 4 s to 7 s (both of those: 8×8×8 k-mesh, spin-polarised, light settings) on 4 vCPUs (Intel Xeon), summing to 22 s.", "r²SCAN+D4 relaxation, 2 runs (4 atoms, 4 steps): 7 s (8×8×8 k-mesh) and 15 s (15×15×15 k-mesh) on 4 vCPUs (Intel Xeon).", "r²SCAN+D4 single point with band energies (4 atoms, 9×9×9 k-mesh, bands at 132 k-points): 7 s on 4 vCPUs (Intel Xeon).", "Together these used 4.3 vCPU-minutes."]}}